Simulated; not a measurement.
{"formula": "Ca2Pd4Ge3Bi", "space_group": "P-4m2", "property": "optical response and colour of a metal", "method": {"name": "r²SCAN", "program": "dft", "known_error": "In our tests on 21 metals, its reflectance near 633 nm missed the measured one by 4 percentage points in the median, but by 19 to 28 in copper, TiN and AuAl₂, and in an earlier test by 38 in VN."}, "notes": ["The spectrum is that of independent particles, without local fields or spin–orbit coupling. The free electrons' damping isn't calculated, but taken as 0.1 eV. The transitions between bands are smeared by 0.1 eV, and their lifetimes, which would smooth peaks and dips, are left out.", "A reflectance is a flat surface's at normal incidence, and the colour is that of its mirror reflection in daylight. They and ε are means over polarisations. The film is free-standing and has that mean ε, and the sunlight is AM1.5G. The sphere is far smaller than the wavelength, and a value for a range is a mean over photon energy. The dip is the lowest clear local minimum from 390 to 750 nm, and its place is only rough.", "The lowest plasmon is taken as the first energy at which ε₁ rises through zero with an ε₂ under 2, or under 5 if that zero is sharp. The strongest peak of energy loss can lie far higher. Over 8 eV ε₁ often grazes zero, so the plasmon can be many eV wide, and another zero could have counted. Its energy hasn't been tested against measurement."], "values": {"unscreened_plasma_energy_of_free_electrons_eV": 4.88, "least_unscreened_plasma_energy_over_polarisations_eV": 1.99, "polarisation_of_plasmon_and_onset": "across c", "lowest_plasmon_eV": 12.56, "interband_onset_eV": null, "reflectance_percent": {"450 nm": 35, "550 nm": 66, "633 nm": 68, "650 nm": 69}, "permittivity_at_633_nm": {"ε1": -9.9, "ε2": 11}, "dip_in_reflectance": {"wavelength_nm": 420, "reflectance_percent": 27}, "interband_ε2": {"0.5 eV": 76, "0.75 eV": 52, "1 eV": 39, "1.25 eV": 24, "1.5 eV": 17, "2 eV": 10, "3 eV": 5.5, "5 eV": 7.1}, "plasmonic_quality_−ε1/ε2_at_633_nm": 0.92, "colour_CIELAB": {"L*": 84, "a*": -6, "b*": 27, "C*": 28}, "sunlight_absorbed_by_an_opaque_piece_percent": 33, "daylight_through_a_10_nm_film_percent": 44, "width_of_hyperbolic_range_eV": 0.11, "absorption_of_a_small_sphere_in_water_um2_per_um3": {"400 to 700 nm": 33, "700 to 1350 nm": 4.0}, "mean_interband_ε2_from_800_to_2500_nm": 40}, "structure": {"cell": {"a": 4.366, "c": 10.619}, "sites": [["Ca", "2g", 0, 0.5, 0.2358], ["Pd", "1a", 0, 0, 0], ["Pd", "1b", 0.5, 0.5, 0], ["Pd", "2g", 0, 0.5, 0.6558], ["Ge", "1c", 0.5, 0.5, 0.5], ["Ge", "2g", 0, 0.5, 0.8839], ["Bi", "1d", 0, 0, 0.5]], "relaxed_in": "r²SCAN", "starting_structure": "a calculated one from the Alexandria database"}, "ground_state": {"method": "r²SCAN", "program": "dft", "energy_above_hull_meV_per_atom": 87, "magnetic_order": "none"}, "notes_on_the_results": {"notes": ["The free electrons' plasma energy is 4.88 eV (5.8 across c and 2.0 along c). The plasmon is given for light polarised across c, where the crystal conducts best. That polarisation's ε₁ first rises through zero at 2.77 eV, but with an ε₂ of 4.7 that is too damped to count as a plasmon. With such a loss a zero counts only if its width is under a fifth of its energy, and this one's width is 1.08 eV. The lowest zero that is sharp, or has little loss, is the plasmon at 12.56 eV. By axis, the lowest plasmons are: none under 8 eV (a zero at 2.77 eV is too damped) across c and 2.89 eV (a zero at 0.20 eV is too damped) along c.", "Up to 8 eV, the mean ε₂ of the transitions between bands has a local peak of 8.3 at 3.6 eV. For light polarised across c, the ε₂ of the transitions between bands is already over 1 at 0.3 eV, the lowest energy that is looked at, so no onset is given. A clear window, in which it stays under 1 just above the plasmon, is looked for only where the plasmon lies under 5 eV.", "Between 0.5 and 5 eV, a small sphere of it in water absorbs with its most prominent peak at 2.52 eV, where its cross-section for each volume is 52 μm² per μm³ and ε is −2.7 + 4.2i for the polarisation that absorbs most. By 5 eV that cross-section has risen further, to 64. The sphere's plasmon needs ε₁ near −3.5 and a small ε₂.", "From 0.38 eV to 0.49 eV the crystal is hyperbolic: ε₁ is negative for one polarisation and positive for another, and in both larger in size than ε₂. The loss matters least at 0.44 eV, where ε is −151 + 122i across c and 63 + 53i along c. Its lower end is set by the positive ε₁, and just beyond it ε is 47 + 48i along c. Its upper end is set by the positive ε₁, and just beyond it ε is 68 + 68i along c."]}, "run_times": {"this_property": ["r²SCAN single point with independent-particle optics (10 atoms, 294 k-points, 147-point k-mesh for the optics, 167 bands, k·p interpolation between the k-points): 2.1 min on 4 vCPUs (AMD EPYC)."]}}